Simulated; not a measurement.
{"formula": "BaNbV2O8", "space_group": "C2/m", "property": "electric field gradients and quadrupole couplings", "method": {"name": "r²SCAN+U (U = 1 eV on V)", "program": "dft", "known_error": "In our tests on 74 crystals, none a known magnet or with a U, 83 quadrupole couplings lay typically 10% from the measured ones, but small ones can be far off, and in four salts with nearly degenerate d orbitals Fe's Mössbauer splittings were mostly 1.6 to 3 times too large."}, "notes": ["The gradients are for atoms at rest. Vzz is the tensor's principal value of largest size. A coupling is the size of eQVzz/h, for the isotope's tabulated quadrupole moment Q (Stone, IAEA, INDC(NDS)-0833, 2021). A site's number counts its element's sites in the structure's order.", "The gradients are those of the magnetic state, whose order, uneven filling of the orbitals or slight distortion can give a site a gradient or an asymmetry that the structure's symmetry forbids. Where it makes a site's atoms differ, the largest is given. An NQR line leaves out the hyperfine field of that order, which would split it.", "The remaining notes are on the crystal's structure and ground state.", "r²SCAN+U can choose the wrong magnetic order, or give one to a crystal that really has none."], "caution": "Some of these results are doubtful; see the notes after them.", "structure": {"cell": {"a": 8.915, "b": 5.704, "c": 7.628, "beta": 92.72}, "sites": [["Ba", "2a", 0, 0, 0], ["Nb", "2c", 0, 0, 0.5], ["V", "4i", 0.3655, 0, 0.7203], ["O", "4i", 0.2157, 0, 0.5702], ["O", "4i", 0.3112, 0, 0.9251], ["O", "8j", 0.0311, 0.2403, 0.3142]], "relaxed_in": "r²SCAN+U (U = 1 eV on V)", "starting_structure": "a calculated one from the Open Quantum Materials Database"}, "values": {"sites": {"Ba": {"Vzz_1e21_V_per_m2": -11.4, "asymmetry": 0.38, "isotope": "137Ba", "quadrupole_coupling_size_MHz": 65.2, "highest_NQR_line_MHz": 33.4}, "Nb": {"Vzz_1e21_V_per_m2": -5.5, "asymmetry": 0.19, "Vzz_axis": "towards a neighbouring O", "isotope": "93Nb", "quadrupole_coupling_size_MHz": 42.5, "highest_NQR_line_MHz": 7.07}, "V": {"Vzz_1e21_V_per_m2": 1.57, "asymmetry": 0.04, "isotope": "51V", "quadrupole_coupling_size_MHz": 1.98, "highest_NQR_line_MHz": 0.424}, "O1": {"Vzz_1e21_V_per_m2": 2.17, "asymmetry": 0.67, "isotope": "17O", "quadrupole_coupling_size_MHz": 1.34, "highest_NQR_line_MHz": 0.374}, "O2": {"Vzz_1e21_V_per_m2": -0.62, "asymmetry": 0.12, "isotope": "17O", "quadrupole_coupling_size_MHz": 0.385, "highest_NQR_line_MHz": 0.115}, "O3": {"Vzz_1e21_V_per_m2": 2.59, "asymmetry": 0.2, "isotope": "17O", "quadrupole_coupling_size_MHz": 1.6, "highest_NQR_line_MHz": 0.476}}}, "ground_state": {"method": "r²SCAN+U", "program": "dft", "energy_above_hull_meV_per_atom": 65, "magnetic_order": "ferromagnetic", "kind_of_order_is_decided_in_this_method": false}, "notes_on_the_results": {"notes": ["By Löwdin's projections, Nb's d orbitals hold 3.06 electrons, and dxy + dx²−y² − (dxz + dyz)/2 − dz² is −0.14, with z along the axis of Vzz. These counts move charge from anions to cations, so they compare only between sites with like neighbours, and to about 0.03 electron. A positive imbalance makes Vzz more positive, but uneven p orbitals, which aren't counted, often outweigh it.", "At Ba, V, O1, O2 and O3, a coarser mesh of k-points may change the gradient by up to a quarter, or by 0.04 × 10²¹ V/m² where it is small.", "The remaining notes are on the crystal's structure and ground state.", "The magnetic order is undecided, since the lowest states are too close to rank with confidence.", "The electrons with a U may settle in several states, and this is the lowest that a search found in this cell.", "The ground state's Fermi level lies about 0.8 eV above a gap of about 2.5 eV, with 1 electron between them for every 12 atoms.", "The crystal comes out as a metal with its U, which suits insulators: a U favours moments, and an order of charges or orbitals that would open a gap can be missed."]}, "run_times": {"this_property": ["r²SCAN+U single point with electric field gradients, 2 runs (12 atoms, spin-polarised): 33 s (480 k-points) and 56 s (1,008 k-points) on 16 vCPUs (AMD EPYC).", "r²SCAN+U single point (12 atoms, 480 k-points, spin-polarised): 34 s on 16 vCPUs (AMD EPYC).", "Together these used 33 vCPU-minutes."]}}